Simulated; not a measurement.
{"formula": "Sr5Ta4O15", "space_group": "P-3c1", "property": "phonon spectrum", "method": {"name": "harmonic phonons by finite displacements in r²SCAN", "program": "The DFT code for the forces and phonopy 4.13 for the interpolation, with our own scripts for the force constants and sums", "known_error": "In our tests of r²SCAN on insulators without moments, the highest optical frequency at Γ, without any longitudinal shift, was typically 1.3% from the measured one (91 crystals) and the entropy at 298 K 1.2% (62), with nine in ten within about 6 and 4%, but one soft polar mode was 30% too low."}, "notes": ["The force constants are from frozen waves at 4 distinct wavevectors, on a superlattice that is at least 11 Å across.", "The LO–TO splitting is from Born charges and ε∞ found by perturbation theory with r²SCAN.", "The sums over the modes are given whether or not the crystal survives to each temperature, and leave out anharmonicity and thermal expansion.", "An instability between the calculated wavevectors could be missed, as could a weak one to a uniform strain.", "The Debye temperature is that of a Debye spectrum with the same mean frequency, and can lie far from the usual one, which rests on the sound waves.", "The dispersion's lines are in the reciprocal axes of the conventional cell, and run from Γ up to the wave that doubles the primitive cell. A point with * is interpolated, which is least sure for the lowest branches, and can make a real mode imaginary. At ζ = 0 the longitudinal modes have their shift for that direction. Only the lowest and the highest modes are listed, and … stands for the rest.", "The values leave out spin–orbit coupling.", "The remaining notes are on the crystal's structure and ground state.", "In a wide-gap oxide of Ti, V, Nb, Ta, Mo or W, the gap in r²SCAN is typically 0 to 15% below the measured edge of absorption, by our tests."], "caution": "The crystal's structure or ground state is in some doubt; see the notes after the results.", "values": {"has_imaginary_modes": false, "highest_frequency_cm-1": 876, "optical_frequencies_at_gamma_cm-1": [38, 38, 50, 50, 59, 77, 77, 78, 78, 88, 90, 90, 90, 90, 102, 110, 112, 117, 119, 119, 119, 121, 121, 125, 127, 130, 142, 142, 143, 143, 143, 144, 146, 146, 149, 149, 156, 156, 158, 158, 161, 161, 166, 166, 169, 169, 170, 170, 172, 172, 176, 184, 185, 187, 198, 205, 205, 205, 205, 208, 222, 222, 231, 236, 241, 241, 243, 243, 253, 253, 255, 256, 256, 264, 264, 268, 268, 273, 277, 282, 282, 288, 288, 295, 306, 307, 330, 330, 345, 345, 367, 367, 381, 381, 395, 407, 407, 413, 413, 416, 423, 423, 427, 427, 431, 435, 437, 442, 442, 442, 442, 567, 567, 567, 567, 591, 591, 592, 592, 597, 597, 597, 597, 608, 677, 677, 677, 677, 683, 683, 683, 683, 750, 793, 797, 835, 835, 861, 862, 875, 876], "frequencies_at_zone_boundary_cm-1": {"A": [22, 22, 22, 22, 36, 36, 64, 64, 64, 64, 83, 83, 83, 83, 99, 99, 105, 105, 105, 105, 117, 117, 119, 119, 126, 126, 132, 132, 133, 133, 133, 133, 146, 146, 146, 146, 153, 153, 153, 153, 159, 159, 159, 159, 167, 167, 167, 167, 167, 167, 171, 171, 171, 171, 188, 188, 192, 192, 205, 205, 205, 205, 217, 217, 223, 223, 242, 242, 242, 242, 248, 248, 255, 255, 255, 255, 266, 266, 266, 266, 277, 277, 285, 285, 285, 285, 307, 307, 337, 337, 337, 337, 375, 375, 375, 375, 395, 395, 410, 410, 410, 410, 423, 423, 427, 427, 431, 431, 436, 436, 442, 442, 442, 442, 567, 567, 567, 567, 591, 591, 591, 591, 597, 597, 597, 597, 677, 677, 677, 677, 683, 683, 683, 683, 750, 750, 795, 795, 836, 836, 861, 861, 876, 876], "M": [40, 50, 70, 78, 81, 82, 85, 86, 87, 90, 91, 95, 95, 96, 96, 97, 98, 102, 102, 102, 104, 105, 107, 108, 116, 116, 118, 120, 121, 125, 132, 137, 139, 140, 142, 144, 144, 146, 149, 151, 156, 160, 161, 163, 168, 171, 172, 178, 179, 182, 186, 186, 188, 189, 192, 194, 202, 206, 213, 213, 233, 239, 239, 241, 245, 247, 250, 251, 253, 259, 263, 270, 271, 280, 281, 285, 285, 291, 294, 295, 297, 302, 307, 313, 326, 332, 337, 343, 344, 347, 354, 354, 357, 360, 366, 366, 366, 371, 381, 385, 390, 391, 404, 404, 407, 413, 414, 419, 446, 450, 452, 456, 468, 468, 521, 521, 534, 538, 553, 553, 587, 589, 602, 603, 622, 628, 628, 636, 683, 683, 687, 687, 739, 739, 781, 781, 814, 816, 837, 837, 850, 851, 852, 854], "L": [45, 45, 73, 73, 82, 82, 86, 86, 90, 90, 90, 90, 96, 96, 97, 97, 101, 101, 102, 102, 104, 104, 107, 107, 117, 117, 118, 118, 124, 124, 132, 132, 140, 140, 143, 143, 145, 145, 149, 149, 159, 159, 165, 165, 169, 169, 174, 174, 179, 179, 186, 186, 191, 191, 191, 191, 204, 204, 213, 213, 236, 236, 241, 241, 246, 246, 249, 249, 255, 255, 268, 268, 274, 274, 285, 285, 289, 289, 291, 291, 300, 300, 310, 310, 331, 331, 338, 338, 346, 346, 352, 352, 361, 361, 364, 364, 369, 369, 383, 383, 391, 391, 404, 404, 409, 409, 418, 418, 447, 447, 455, 455, 468, 468, 521, 521, 536, 536, 553, 553, 588, 588, 603, 603, 624, 624, 633, 633, 683, 683, 687, 687, 739, 739, 781, 781, 815, 815, 837, 837, 850, 850, 853, 853]}, "dispersion_cm-1": {"(ζ, 0, 0)": {"ζ = 0": [0, 0, 0, 38, 38, 50, 51, 59, 77, 77, 78, 88, 89, 90, 90, 90, 91, 102, 110, 112, "…", 835, 861, 862, 875, 876], "ζ = 1/4*": [50, 53, 56, 58, 65, 69, 73, 78, 82, 83, 93, 93, 97, 99, 102, 103, "…", 834, 858, 858, 869, 870], "ζ = 1/2": [40, 50, 70, 78, 81, 82, 85, 86, 87, 90, 91, 95, 95, 96, 96, "…", 837, 850, 851, 852, 854]}, "(ζ, ζ, 0)": {"ζ = 0": [0, 0, 0, 38, 38, 50, 51, 59, 77, 77, 78, 88, 89, 90, 90, 90, 91, 102, 110, 112, "…", 835, 861, 862, 875, 876], "ζ = 1/3*": [68, 69, 72, 72, 75, 75, 83, 89, 94, 94, 99, 99, 101, 101, 102, 105, 105, 105, 108, 109, 109, 109, "…", 830, 830, 847, 848, 849, 849], "ζ = 1/2": [40, 50, 70, 78, 81, 82, 85, 86, 87, 90, 91, 95, 95, 96, 96, "…", 837, 850, 851, 852, 854]}, "(0, 0, ζ)": {"ζ = 0": [0, 0, 0, 38, 38, 50, 50, 59, 77, 77, 78, 78, 88, 90, 90, 90, 90, 102, 112, 117, 119, 119, 119, 121, 121, "…", 835, 838, 861, 862, 876, 876], "ζ = 1/4*": [11, 11, 18, 32, 32, 51, 56, 56, 72, 72, 81, 81, 85, 85, 93, 97, 97, 102, 112, 112, 114, 117, 119, "…", 835, 838, 861, 862, 876, 876], "ζ = 1/2": [22, 22, 22, 22, 36, 36, 64, 64, 64, 64, 83, 83, 83, 83, 99, 99, 105, 105, 105, 105, 117, 117, 119, 119, 126, 126, 132, 132, 133, 133, 133, 133, 146, 146, 146, 146, 153, 153, 153, 153, 159, 159, 159, 159, 167, 167, "…", 750, 750, 795, 795, 836, 836, 861, 861, 876, 876]}}, "density_of_states": {"bin_width_cm-1": 50, "percent_of_modes": [1, 10, 17, 12, 7, 11, 7, 6, 7, 2, 2, 5, 3, 3, 1, 2, 3, 3]}, "mean_frequency_cm-1": 324, "mean_frequency_by_element_cm-1": {"Sr": 134, "Ta": 186, "O": 424}, "debye_temperature_of_the_mean_frequency_K": 621, "widest_gap_cm-1": 51, "branch_groups": [{"branches": 114, "range_cm-1": [0, 470], "kinetic_energy_percent": {"O": 54, "Sr": 26, "Ta": 20}}, {"branches": 26, "range_cm-1": [521, 838], "kinetic_energy_percent": {"O": 96}}, {"branches": 4, "range_cm-1": [847, 876], "kinetic_energy_percent": {"O": 99}}], "zero_point_energy_meV_per_atom": 60.2, "vibrational_free_energy_meV_per_atom": {"50 K": 60, "100 K": 58, "200 K": 46, "298 K": 27, "600 K": -71, "1000 K": -256}, "vibrational_entropy_J_per_K_mol_atoms": {"50 K": 1.8, "100 K": 6.5, "200 K": 15.6, "298 K": 22.9, "600 K": 38.1, "1000 K": 50.3}, "isochoric_heat_capacity_J_per_K_mol_atoms": {"50 K": 4.1, "100 K": 9.8, "200 K": 16.5, "298 K": 19.8, "600 K": 23.3, "1000 K": 24.3}, "isochoric_specific_heat_at_298_K_J_per_g_K": 0.339, "mean_on_site_force_constant_N_per_m": {"Sr": 111, "Ta": 563, "O": 211}, "rms_displacement_along_one_axis_at_298_K_Å": {"Sr": 0.085, "Ta": 0.056, "O": 0.091}, "rms_displacement_along_one_axis_at_0_K_Å": {"Sr": 0.041, "Ta": 0.026, "O": 0.058}, "rms_displacement_by_axis_at_298_K_Å": {"Sr": {"c": 0.088, "perpendicular to c": 0.083}, "Ta": {"c": 0.055, "perpendicular to c": 0.056}, "O": {"c": 0.093, "perpendicular to c": 0.089}}}, "structure": {"cell": {"a": 5.661, "c": 23.057}, "sites": [["Sr", "2a", 0, 0, 0.25], ["Sr", "4d", "1/3", "2/3", 0.0281], ["Sr", "4d", "1/3", "2/3", 0.3601], ["Ta", "4c", 0, 0, 0.0921], ["Ta", "4d", "1/3", "2/3", 0.1978], ["O", "6f", 0.4594, 0, 0.25], ["O", "12g", 0.1012, 0.3317, 0.4439], ["O", "12g", 0.1209, 0.3304, 0.6546]], "relaxed_in": "r²SCAN", "starting_structure": "a calculated one from the Materials Project"}, "ground_state": {"method": "r²SCAN", "program": "dft", "energy_above_hull_meV_per_atom": 0, "magnetic_order": "none"}, "notes_on_the_results": {"notes": ["The optical frequencies at Γ are without the shift of the longitudinal modes, which takes none above the highest.", "The zone's boundary is listed only where a wave doubles the cell. The softest mode there has 52% of its kinetic energy on Ta, 30% on Sr and 18% on O, and moves the atoms mostly perpendicular to c.", "The remaining notes are on the crystal's structure and ground state.", "Learned potentials relaxed some other structures of this formula and put them higher, and DFT didn't calculate them, so one may still be lower."]}, "run_times": {"this_property": ["r²SCAN single point (48 atoms, 32 k-points): 50 s on 4 vCPUs (AMD EPYC).", "r²SCAN single point, 112 runs: from 30 s (48 atoms, 32 k-points) to 1.7 min (96 atoms, 16 k-points) on 16 vCPUs (AMD EPYC), summing to 1.9 h.", "r²SCAN DFPT permittivity and Born charges with their ground state (48 atoms, 16 k-points, further k-points of its own for the field's response): 63 s on 16 vCPUs (AMD EPYC).", "phonopy, phonon spectrum and thermal properties from given force constants (48 atoms): 30 s on 4 vCPUs (Intel Xeon).", "phonopy, phonon density of states from given force constants (48 atoms): 4 s on 4 vCPUs (Intel Xeon).", "phonopy, phonon dispersion from given force constants (48 atoms): 3 s on 4 vCPUs (Intel Xeon).", "Together these used 31 vCPU-hours."]}}